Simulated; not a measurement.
{"formula": "Ti5Al2", "space_group": "C2/m", "property": "plasma frequency and Fermi velocity", "method": {"name": "r²SCAN", "program": "The DFT code and BoltzTraP2 26.3.1", "known_error": "In our tests on 28 metals, its plasma frequencies missed the measured ones by 13% in the median and were mostly too high, most of all in the magnets Fe and FeSn, at 1.7 and 2.6 times the measured."}, "notes": ["BoltzTraP2 interpolated the bands from 1300 irreducible k-points. The sums over the Fermi surface are at 300 K, without spin–orbit coupling, averaged over magnetic domains. The plasma frequency is Drude's, unscreened. All electrons are taken to have one mean free path λ, which isn't calculated. Correlations that make electrons heavier are left out.", "These are the figures of the magnetic order that is given, and can change much with that order."], "caution": "The crystal's structure or ground state is in some doubt; see the notes after the results.", "structure": {"cell": {"a": 9.408, "b": 3.876, "c": 6.457, "beta": 96.61}, "sites": [["Ti", "2a", 0, 0, 0], ["Ti", "4i", 0.1445, 0, 0.4264], ["Ti", "4i", 0.2819, 0, 0.8568], ["Al", "4i", 0.4284, 0, 0.2874]], "relaxed_in": "r²SCAN", "starting_structure": "a calculated one from the Alexandria database"}, "values": {"plasma_frequency_eV": 1.93, "rms_fermi_velocity_1e5_m_per_s": 1.85, "resistivity_times_mean_free_path_1e-16_ohm_m2": 26.5, "lowest_plasma_frequency_eV": 1.42, "highest_plasma_frequency_eV": 2.3, "resistivity_times_mean_free_path_along_best_axis_1e-16_ohm_m2": 19.6, "resistivity_times_mean_free_path_along_worst_axis_1e-16_ohm_m2": 44.4}, "ground_state": {"method": "r²SCAN", "program": "dft", "energy_above_hull_meV_per_atom": 39, "magnetic_order": "antiferromagnetic"}, "notes_on_the_results": {"notes": ["The plasma frequency is 2.30 eV along b, 1.98 at 5° from c and 1.42 at 5° from the normal to the bc plane, with a root mean square of 1.93. On their own k-mesh, these sums have 0.70 states per eV and atom at the Fermi level.", "The resistivity times λ is 19.6 × 10⁻¹⁶ Ω m² along b, 25.2 at 3° from c and 44.4 at 3° from the normal to the bc plane, with a harmonic mean of 26.5.", "The remaining notes are on the crystal's structure and ground state.", "DFT often gives a metal weak moments that the real one lacks, so this one's may not be real.", "In its magnetic order, a distortion strains the crystal by up to 0.3%, which is averaged out in the structure that is given."]}, "run_times": {"this_property": ["r²SCAN single point with band energies, 6 runs (14 atoms, 480 k-points, spin-polarised): from 53 s (bands at 164 k-points) to 3.8 min (bands at 496 k-points) on 16 vCPUs, summing to 9.5 min.", "BoltzTraP2, band interpolation and Boltzmann transport, 3 runs (14 atoms, 18 bands): from 7 s (496 irreducible k-points) to 12 s (1,300 irreducible k-points) on 4 vCPUs (AMD EPYC), summing to 29 s.", "Together these used 2.6 vCPU-hours."]}}